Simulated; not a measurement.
{"series": "the Si 2p line of Si that is bonded to one Ge, one H, one O and one Si at an interface, from that of the Si₀.₅Ge₀.₅ there, by the stack", "what_changes": "the stack, and the atom's own place and strain", "about": "These values are gathered from the members' own records, and the series may have further members that aren't given here. A pair of members is compared in the methods that have both. The methods disagree on it if two put it in opposite orders, each by more than any stated margin, and it's otherwise too close to tell if one is within that margin. Signs are counted likewise. A percentage is null where the mean size is within the margin. Agreement between methods doesn't show that they're right.", "quantities": [{"quantity": "its shift, in eV", "methods_and_checks": ["XPS binding energies by ΔSCF in VASP 6.6.1, with plane waves to 420 eV and PAW potentials, in the screened hybrid HSE06, the meta-GGA r²SCAN and the GGA PBEsol, each self-consistent. A binding energy is the total energy with one core electron taken from one atom, less the ground state's, with the atoms held. The valence electrons relax about the hole. The hole is spherical and has no spin, and the other core electrons are frozen, so there are no multiplets, spin–orbit splittings, satellites or widths. The structures were relaxed beforehand in our DFT code's HSE06. The runs have the one k-point (¼, ¼, ¼). The electron leaves the cell, and the hole's periodic images are removed by this study's own solution of Komsa and Pasquarello's model, with the layers' calculated optical permittivities. That leaves a lone hole at its nearest interface, with the thick layer on each side going on for ever, and with any layer of under 8.5 Å between them as it is. No layer has free carriers. Each binding energy is calculated as a difference from the same line in a gas, and put on an absolute scale by the measured Si 2p at 107.3 eV in SiH₄ (as given in Ozaki, arXiv:1607.05544, 2016). A shift uses no measured value. The valence edge of Si₀.₅Ge₀.₅ is its bulk's, at the layer's middle in the clean stack, in each functional's own bands, and a crystal's includes spin–orbit coupling. Its distance from this cell's last filled level is our DFT code's, with r²SCAN's for PBEsol. A measurement from the Fermi level is higher by that level's height over the edge. Against measurements, this study's HSE06 values (r²SCAN's at metals) were off on average by 0.32 eV (28.4%) in 55 shifts of atoms at interfaces or defects (with the right sign in 50 of the 51 of 0.3 eV or more), 0.33 eV (12.1%) in 16 shifts between layers (with the right sign in 16 of the 16 of 0.3 eV or more) and 0.42 eV (42% of a typical shift of 1 eV) in 38 lines counted from another element's or from a metal's Fermi level. Our marks are 25% with nine right signs in ten for each of the first two groups, and 0.5 eV for the third. By those, the first misses. Without GeO₂'s values, whose miss led us to change Ge's PAW file, the first group was 0.29 eV (26.6%) off, and the first misses. 49 more measured values have no calculated one. A measured peak's assignment to a bonding is itself often inferred, and some were measured on another shell, as Ga's and Ge's 3d. Of the shifts in the first two groups, Si's 36 were 0.20 eV (10.8%) off. As a test of the frozen core, HSE06's shifts between gas molecules were set against all-electron ΔSCF in PySCF: Si 2p was, on average over 5 shifts, 0.26 eV (12%) too large. Each value is one atom's, in one small model, and atoms of one bonding differ by a few tenths of an eV in a glass. The core is frozen but for the hole."], "members": [{"member": "Si1 in a stack of SiO₂ on strained Si₀.₅Ge₀.₅(001), 0.7 Å into the Si₀.₅Ge₀.₅ from interface 2", "note": "The disorder of so small a cell leaves a built-in field of about 0.5 V/nm in the film, in HSE06, which shifts its levels with depth.", "HSE06": 0.91, "r²SCAN": 0.95, "PBEsol": 0.78}, {"member": "Si91 in a stack of HfO₂/SiO₂ on Si₀.₅Ge₀.₅(001), 0.7 Å into the Si₀.₅Ge₀.₅ from interface 1", "HSE06": 0.94, "r²SCAN": 0.99, "PBEsol": 0.84}], "agreement": {"margin": 0.1, "all methods": {"on_each_member's_sign": {"agree": 2, "disagree": 0}, "on_each_pair's_order": {"agree": 0, "disagree": 0, "too_close_to_tell": 1}}, "r²SCAN against HSE06": {"on_each_member's_sign": {"agree": 2, "disagree": 0}, "on_each_pair's_order": {"agree": 0, "disagree": 0, "too_close_to_tell": 1}, "mean_difference": 0.045, "mean_absolute_difference_as_percent_of_the_mean_size": 4.9, "mean_absolute_difference_in_changes_between_members_as_percent_of_their_mean_size": null}, "PBEsol against HSE06": {"on_each_member's_sign": {"agree": 2, "disagree": 0}, "on_each_pair's_order": {"agree": 0, "disagree": 0, "too_close_to_tell": 1}, "mean_difference": -0.115, "mean_absolute_difference_as_percent_of_the_mean_size": 12.4, "mean_absolute_difference_in_changes_between_members_as_percent_of_their_mean_size": null}}}]}